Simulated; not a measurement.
{"formula": "Ti9O17", "space_group": "P-1", "property": "magnetic ordering temperature, exchange couplings and magnons", "method": {"name": "r²SCAN+U (U = 1.4 eV on Ti) fit to collinear orders' energies, with a classical Monte Carlo", "program": "The DFT code and UppASD 6.0.2", "known_error": "On oxides and fluorides with a U it was mostly too low, and came within a quarter of the measured ordering temperature for 7 of 9 in our first test but only 1 of 11 in a second, where it gave 0.1 to 2 times the measured one, and it was far too high for a ferromagnetic iodide."}, "notes": ["The couplings are from the energies of collinear orders, with the relaxed crystal held. 26 runs were made, in cells of up to 104 atoms. The k-meshes have 20 to 40 points.", "The magnons are from linear spin-wave theory without anisotropy.", "The Curie–Weiss temperature is much rougher than an ordering temperature, and can have the wrong sign where couplings compete.", "A coupling's neighbours are the number of such pairs that an atom of its first site has, on average.", "With the same couplings, quantum spins S would have mean-field and Curie–Weiss temperatures (S + 1)/S times as large as these classical ones.", "With a U the couplings and magnons may still be too strong. Classical spins order too low, which can hide that in the temperature.", "An element's sites are numbered as they come in the structure.", "The remaining notes are on the crystal's structure and ground state.", "r²SCAN+U can choose the wrong magnetic order, or give one to a crystal that really has none.", "A U can give moments to a compound with one d electron that really has none, as it does the metal SrVO₃, and VO₂, whose ions really pair."], "structure": {"cell": {"a": 5.552, "b": 7.138, "c": 14.78, "alpha": 96.51, "beta": 90.69, "gamma": 108.36}, "sites": [["Ti", "1a", 0, 0, 0], ["Ti", "1c", 0, 0.5, 0], ["Ti", "2i", 0.1577, 0.3993, 0.775], ["Ti", "2i", 0.1651, 0.902, 0.7737], ["Ti", "2i", 0.252, 0.4092, 0.3386], ["Ti", "2i", 0.2609, 0.9103, 0.3436], ["Ti", "2i", 0.2964, 0.3107, 0.5418], ["Ti", "2i", 0.3032, 0.8103, 0.5451], ["Ti", "2i", 0.4193, 0.8026, 0.1174], ["Ti", "2i", 0.4274, 0.3, 0.1101], ["O", "2i", 0.0384, 0.8224, 0.4543], ["O", "2i", 0.0415, 0.1144, 0.7281], ["O", "2i", 0.0503, 0.6303, 0.1252], ["O", "2i", 0.0944, 0.7578, 0.6432], ["O", "2i", 0.1294, 0.2881, 0.0367], ["O", "2i", 0.1413, 0.6156, 0.3065], ["O", "2i", 0.1985, 0.263, 0.2241], ["O", "2i", 0.211, 0.0277, 0.8933], ["O", "2i", 0.2851, 0.686, 0.805], ["O", "2i", 0.2948, 0.0157, 0.0788], ["O", "2i", 0.2924, 0.5317, 0.4772], ["O", "2i", 0.3481, 0.1882, 0.4051], ["O", "2i", 0.351, 0.6624, 0.987], ["O", "2i", 0.384, 0.449, 0.658], ["O", "2i", 0.4664, 0.1132, 0.5694], ["O", "2i", 0.4576, 0.413, 0.8439], ["O", "2i", 0.4886, 0.9487, 0.2495]], "relaxed_in": "r²SCAN+U (U = 1.4 eV on Ti)", "starting_structure": "a measured one from the Crystallography Open Database"}, "values": {"neel_temperature_K": 15, "mean_field_temperature_K": 35, "curie_weiss_temperature_K": -21, "model_keeps_the_order": true, "magnon_bandwidth_meV": 21, "fastest_magnon_speed_km_per_s": 7.6, "slowest_magnon_speed_km_per_s": 3.6, "mean_spins_with_what_they_induce_μB": {"Ti8": 1.0, "Ti9": 1.0}, "chief_couplings": [{"pair": "Ti8–Ti8", "distance_Å": 3.32, "neighbours": 1, "spins": "opposed", "J_meV": -4.39}, {"pair": "Ti8–Ti8", "distance_Å": 4.68, "neighbours": 1, "spins": "opposed", "J_meV": 0.21}, {"pair": "Ti8–Ti8", "distance_Å": 5.19, "neighbours": 1, "spins": "opposed", "J_meV": -3.79}, {"pair": "Ti8–Ti8", "distance_Å": 5.57, "neighbours": 1, "spins": "opposed", "J_meV": 0.37}, {"pair": "Ti8–Ti8", "distance_Å": 7.14, "neighbours": 2, "spins": "parallel", "J_meV": 0.2}, {"pair": "Ti9–Ti9", "distance_Å": 4.64, "neighbours": 1, "spins": "opposed", "J_meV": 0.27}, {"pair": "Ti9–Ti9", "distance_Å": 5.99, "neighbours": 1, "spins": "opposed", "J_meV": -2.85}, {"pair": "Ti9–Ti9", "distance_Å": 7.19, "neighbours": 1, "spins": "opposed", "J_meV": -4.61}, {"pair": "Ti8–Ti9", "distance_Å": 5.38, "neighbours": 1, "spins": "parallel", "J_meV": 1.38}, {"pair": "Ti8–Ti9", "distance_Å": 6.36, "neighbours": 1, "spins": "opposed", "J_meV": 0.09}, {"pair": "Ti8–Ti9", "distance_Å": 7.28, "neighbours": 1, "spins": "parallel", "J_meV": 0.19}]}, "ground_state": {"method": "r²SCAN+U", "program": "dft", "energy_above_hull_meV_per_atom": 4, "magnetic_order": "antiferromagnetic"}, "notes_on_the_results": {"notes": ["They are fitted to E = −Σ J e·e over pairs of unit vectors, so a positive J favours parallel spins. There are 16 couplings, out to 7.4 Å, which take in those of longer bonds. Of the couplings, 5 are too small to tell from none, and taken as none. The fit has no separate term for one bond within that reach. The fit misses the energies by 0.04 meV per spin, where those energies span 9.0 meV per spin.", "All of one atom's couplings add up to: Ti8 +9.49, Ti9 +8.68 meV. In such a sum each counts as positive where it favours this order. In the model, parallel spins lie 7.3 meV per spin above this order, with the structure held.", "In the model this order is stable against every small turn, so no spiral, canting or other order lies lower."]}, "run_times": {"this_property": ["r²SCAN+U single point, 26 runs (spin-polarised): from 62 s (52 atoms, 40 k-points) to 17 min (104 atoms, 20 k-points) on 16 vCPUs, summing to 3.2 h.", "UppASD, classical Heisenberg Monte Carlo temperature scan with the model's ground state and spin waves (4 spins and 15 couplings per cell, supercells of some thousands of spins): 23 s on 16 vCPUs (AMD EPYC).", "Together these used 51 vCPU-hours."]}}